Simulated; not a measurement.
{"formula": "KZn2AcF8", "space_group": "I-4", "property": "effective masses", "method": {"name": "r²SCAN without spin–orbit coupling or phonons, as the bare bands' conductivity masses, averaged over each edge's carriers at 300 K", "program": "The DFT code and BoltzTraP2 26.3.1"}, "notes": ["A carrier's mass is the harmonic mean over directions.", "The distance to the next band is the least at one k-point, among the states within 0.1 eV of the edge.", "A density-of-states mass gives the effective density of states at 300 K, and can lie under the conductivity mass where a band isn't parabolic.", "Spin–orbit coupling on its heavy atoms can change the masses markedly.", "The remaining notes are on the crystal's structure and ground state.", "The gap of a halide in r²SCAN is typically 25 to 35% too narrow, by our tests."], "caution": "Some of these results are doubtful; see the notes after them.", "structure": {"cell": {"a": 5.568, "c": 12.045}, "sites": [["K", "2a", 0, 0, 0], ["Zn", "2b", 0, 0, 0.5], ["Zn", "2c", 0, 0.5, 0.25], ["Ac", "2d", 0, 0.5, 0.75], ["F", "8g", 0.1444, 0.2447, 0.5901], ["F", "8g", 0.1634, 0.7528, 0.1735]], "relaxed_in": "r²SCAN", "starting_structure": "a calculated one from the Alexandria database"}, "values": {"electron_mass_mₑ": 0.56, "electron_density_of_states_mass_mₑ": 0.55, "effective_density_of_conduction_states_at_300_K_per_cm3": 1e+19, "conduction_bottom_at": "Γ", "distance_to_the_next_conduction_band_eV": 2.74, "hole_mass_mₑ": 34, "hole_masses_by_direction_mₑ": {"in the ab plane": 37, "along c": 30}, "hole_density_of_states_mass_mₑ": 17, "effective_density_of_valence_states_at_300_K_per_cm3": 1.8e+21, "valence_top_at": "Γ", "distance_to_the_next_valence_band_eV": 0.11}, "ground_state": {"method": "r²SCAN", "program": "dft", "energy_above_hull_meV_per_atom": 74, "magnetic_order": "none"}, "notes_on_the_results": {"on_the_method": {"known_error": "We have no test on bands as narrow as its holes', whose masses depend strongly on the functional, and whose real carriers often hop as small polarons, while in our tests the electrons' masses of 12 semiconductors were 8% off HSE06's."}}, "run_times": {"this_property": ["r²SCAN single point with band energies, 3 runs (12 atoms, 4×4×4 k-mesh): from 34 s (bands at 73 k-points) to 53 s (bands at 69 k-points) on 4 vCPUs (Intel Xeon), summing to 2.3 min.", "r²SCAN single point with band energies, 2 runs (12 atoms, 4×4×4 k-mesh, bands at 320 k-points): 45 to 58 s each on 16 vCPUs (Intel Xeon).", "BoltzTraP2, band interpolation and Boltzmann transport (12 atoms, 7 bands, 167 irreducible k-points): 4 s on 4 vCPUs (AMD EPYC).", "Together these used 37 vCPU-minutes."]}}